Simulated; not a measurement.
{"series": "Responses to fields and strains: ZrO2 with 1 X on cation sites and 1 F on anion sites, in a cell of 32 formula units, stress-free", "what_changes": "the element X", "about": "These values are gathered from the members' own records, and the series may have further members that aren't given here. A pair of members is compared in the methods that have both. The methods disagree on it if two put it in opposite orders, each by more than any stated margin, and it's otherwise too close to tell if one is within that margin. Signs are counted likewise. A percentage is null where the mean size is within the margin. Agreement between methods doesn't show that they're right.", "quantities": [{"quantity": "the polar phase's mean static permittivity", "methods_and_checks": ["DFT, for one domain at 0 K, from structures that the learned potential PET-MAD proposed. Each functional has its own relaxations. Against measurements, the static permittivity of stress-free cells in r²SCAN+rVV10 had errors of −31 to +145% (8 values) in HfO2 and its alloys and −11 to +27% (6 values) in ZrO2 and its alloys."], "members": [{"member": "Al", "r²SCAN+rVV10": 24.8, "r²SCAN": 25.6, "PBEsol": 26.1, "LDA": 24.3, "HSE06": 24.7}, {"member": "Ga", "r²SCAN+rVV10": 25.1, "r²SCAN": 25.8, "PBEsol": 26.4, "LDA": 24.8, "HSE06": 24.7}, {"member": "Sc", "r²SCAN+rVV10": 24.6, "r²SCAN": 25.4, "PBEsol": 25.9, "LDA": 24.1, "HSE06": 24.4}, {"member": "Y", "r²SCAN+rVV10": 24.7, "r²SCAN": 25.5, "PBEsol": 26.0, "LDA": 24.2, "HSE06": 24.5}, {"member": "La", "r²SCAN+rVV10": 25.4, "r²SCAN": 26.3, "PBEsol": 26.8, "LDA": 24.9, "HSE06": 25.2}, {"member": "Gd", "r²SCAN+rVV10": 24.9, "r²SCAN": 25.7, "PBEsol": 26.2, "LDA": 24.4, "HSE06": 24.7}], "agreement": {"margin": 0.2, "all methods": {"on_each_member's_sign": {"agree": 6, "disagree": 0}, "on_each_pair's_order": {"agree": 6, "disagree": 0, "too_close_to_tell": 9}}, "r²SCAN against r²SCAN+rVV10": {"on_each_member's_sign": {"agree": 6, "disagree": 0}, "on_each_pair's_order": {"agree": 8, "disagree": 0, "too_close_to_tell": 7}, "mean_difference": 0.8, "mean_absolute_difference_as_percent_of_the_mean_size": 3.2, "mean_absolute_difference_in_changes_between_members_as_percent_of_their_mean_size": 18.9}, "PBEsol against r²SCAN+rVV10": {"on_each_member's_sign": {"agree": 6, "disagree": 0}, "on_each_pair's_order": {"agree": 9, "disagree": 0, "too_close_to_tell": 6}, "mean_difference": 1.32, "mean_absolute_difference_as_percent_of_the_mean_size": 5.3, "mean_absolute_difference_in_changes_between_members_as_percent_of_their_mean_size": 9.4}, "LDA against r²SCAN+rVV10": {"on_each_member's_sign": {"agree": 6, "disagree": 0}, "on_each_pair's_order": {"agree": 8, "disagree": 0, "too_close_to_tell": 7}, "mean_difference": -0.467, "mean_absolute_difference_as_percent_of_the_mean_size": 1.9, "mean_absolute_difference_in_changes_between_members_as_percent_of_their_mean_size": 18.9}, "HSE06 against r²SCAN+rVV10": {"on_each_member's_sign": {"agree": 6, "disagree": 0}, "on_each_pair's_order": {"agree": 7, "disagree": 0, "too_close_to_tell": 8}, "mean_difference": -0.217, "mean_absolute_difference_as_percent_of_the_mean_size": 0.9, "mean_absolute_difference_in_changes_between_members_as_percent_of_their_mean_size": 28.3}}}, {"quantity": "the polar phase's e33, in C/m²", "methods_and_checks": ["DFT, for one domain at 0 K, from structures that the learned potential PET-MAD proposed. Each functional has its own relaxations. Signs are for an axis along the polarisation, as counted from the fluorite structure. This quantity wasn't checked against measurements in HfO2 or ZrO2."], "members": [{"member": "Al", "r²SCAN+rVV10": -1.65, "r²SCAN": -1.48, "PBEsol": -1.55, "LDA": -1.77, "HSE06": -1.41}, {"member": "Ga", "r²SCAN+rVV10": -1.71, "r²SCAN": -1.53, "PBEsol": -1.61, "LDA": -1.82, "HSE06": -1.45}, {"member": "Sc", "r²SCAN+rVV10": -1.58, "r²SCAN": -1.41, "PBEsol": -1.48, "LDA": -1.69, "HSE06": -1.34}, {"member": "Y", "r²SCAN+rVV10": -1.61, "r²SCAN": -1.43, "PBEsol": -1.5, "LDA": -1.72, "HSE06": -1.36}, {"member": "La", "r²SCAN+rVV10": -1.73, "r²SCAN": -1.54, "PBEsol": -1.6, "LDA": -1.82, "HSE06": -1.45}, {"member": "Gd", "r²SCAN+rVV10": -1.65, "r²SCAN": -1.47, "PBEsol": -1.53, "LDA": -1.75, "HSE06": -1.39}], "agreement": {"margin": 0.015, "all methods": {"on_each_member's_sign": {"agree": 6, "disagree": 0}, "on_each_pair's_order": {"agree": 13, "disagree": 0, "too_close_to_tell": 2}}, "r²SCAN against r²SCAN+rVV10": {"on_each_member's_sign": {"agree": 6, "disagree": 0}, "on_each_pair's_order": {"agree": 13, "disagree": 0, "too_close_to_tell": 2}, "mean_difference": 0.178, "mean_absolute_difference_as_percent_of_the_mean_size": 10.8, "mean_absolute_difference_in_changes_between_members_as_percent_of_their_mean_size": 12.4}, "PBEsol against r²SCAN+rVV10": {"on_each_member's_sign": {"agree": 6, "disagree": 0}, "on_each_pair's_order": {"agree": 13, "disagree": 0, "too_close_to_tell": 2}, "mean_difference": 0.11, "mean_absolute_difference_as_percent_of_the_mean_size": 6.6, "mean_absolute_difference_in_changes_between_members_as_percent_of_their_mean_size": 21.0}, "LDA against r²SCAN+rVV10": {"on_each_member's_sign": {"agree": 6, "disagree": 0}, "on_each_pair's_order": {"agree": 13, "disagree": 0, "too_close_to_tell": 2}, "mean_difference": -0.107, "mean_absolute_difference_as_percent_of_the_mean_size": 6.4, "mean_absolute_difference_in_changes_between_members_as_percent_of_their_mean_size": 17.1}, "HSE06 against r²SCAN+rVV10": {"on_each_member's_sign": {"agree": 6, "disagree": 0}, "on_each_pair's_order": {"agree": 13, "disagree": 0, "too_close_to_tell": 2}, "mean_difference": 0.255, "mean_absolute_difference_as_percent_of_the_mean_size": 15.4, "mean_absolute_difference_in_changes_between_members_as_percent_of_their_mean_size": 25.7}}}, {"quantity": "the polar phase's d33 with its plane clamped, in pm/V", "methods_and_checks": ["DFT, for one domain at 0 K, from structures that the learned potential PET-MAD proposed. Each functional has its own relaxations. Signs are for an axis along the polarisation, as counted from the fluorite structure. This quantity wasn't checked against measurements in HfO2 or ZrO2."], "members": [{"member": "Al", "r²SCAN+rVV10": -4.4, "r²SCAN": -3.91, "PBEsol": -4.28, "LDA": -4.74, "HSE06": -3.59}, {"member": "Ga", "r²SCAN+rVV10": -4.53, "r²SCAN": -4.0, "PBEsol": -4.42, "LDA": -4.86, "HSE06": -3.65}, {"member": "Sc", "r²SCAN+rVV10": -4.22, "r²SCAN": -3.72, "PBEsol": -4.09, "LDA": -4.54, "HSE06": -3.41}, {"member": "Y", "r²SCAN+rVV10": -4.35, "r²SCAN": -3.82, "PBEsol": -4.17, "LDA": -4.64, "HSE06": -3.46}, {"member": "La", "r²SCAN+rVV10": -4.81, "r²SCAN": -4.21, "PBEsol": -4.54, "LDA": -5.04, "HSE06": -3.79}, {"member": "Gd", "r²SCAN+rVV10": -4.48, "r²SCAN": -3.94, "PBEsol": -4.29, "LDA": -4.75, "HSE06": -3.57}], "agreement": {"margin": 0.05, "all methods": {"on_each_member's_sign": {"agree": 6, "disagree": 0}, "on_each_pair's_order": {"agree": 11, "disagree": 0, "too_close_to_tell": 4}}, "r²SCAN against r²SCAN+rVV10": {"on_each_member's_sign": {"agree": 6, "disagree": 0}, "on_each_pair's_order": {"agree": 12, "disagree": 0, "too_close_to_tell": 3}, "mean_difference": 0.532, "mean_absolute_difference_as_percent_of_the_mean_size": 11.9, "mean_absolute_difference_in_changes_between_members_as_percent_of_their_mean_size": 18.8}, "PBEsol against r²SCAN+rVV10": {"on_each_member's_sign": {"agree": 6, "disagree": 0}, "on_each_pair's_order": {"agree": 12, "disagree": 0, "too_close_to_tell": 3}, "mean_difference": 0.167, "mean_absolute_difference_as_percent_of_the_mean_size": 3.7, "mean_absolute_difference_in_changes_between_members_as_percent_of_their_mean_size": 29.7}, "LDA against r²SCAN+rVV10": {"on_each_member's_sign": {"agree": 6, "disagree": 0}, "on_each_pair's_order": {"agree": 12, "disagree": 0, "too_close_to_tell": 3}, "mean_difference": -0.297, "mean_absolute_difference_as_percent_of_the_mean_size": 6.6, "mean_absolute_difference_in_changes_between_members_as_percent_of_their_mean_size": 21.3}, "HSE06 against r²SCAN+rVV10": {"on_each_member's_sign": {"agree": 6, "disagree": 0}, "on_each_pair's_order": {"agree": 11, "disagree": 0, "too_close_to_tell": 4}, "mean_difference": 0.887, "mean_absolute_difference_as_percent_of_the_mean_size": 19.9, "mean_absolute_difference_in_changes_between_members_as_percent_of_their_mean_size": 38.1}}}, {"quantity": "the tetragonal phase's mean static permittivity", "methods_and_checks": ["DFT, for one domain at 0 K, from structures that the learned potential PET-MAD proposed. Each functional has its own relaxations. Against measurements, the static permittivity of stress-free cells in r²SCAN+rVV10 had errors of −31 to +145% (8 values) in HfO2 and its alloys and −11 to +27% (6 values) in ZrO2 and its alloys."], "members": [{"member": "Al", "r²SCAN+rVV10": 45.4, "r²SCAN": 52.2, "PBEsol": 48.1, "LDA": 37.5, "HSE06": 49.0}, {"member": "Ga", "r²SCAN+rVV10": 49.0, "r²SCAN": 55.4, "PBEsol": 52.7, "LDA": 39.0, "HSE06": 50.5}, {"member": "Sc", "r²SCAN+rVV10": 50.0, "r²SCAN": 59.5, "PBEsol": 53.4, "LDA": 40.6, "HSE06": 55.5}, {"member": "Y", "r²SCAN+rVV10": 48.5, "r²SCAN": 57.3, "PBEsol": 51.7, "LDA": 39.6, "HSE06": 54.0}, {"member": "La", "r²SCAN+rVV10": 50.3, "r²SCAN": 58.8, "PBEsol": 53.5, "LDA": 41.0, "HSE06": 55.4}, {"member": "Gd", "r²SCAN+rVV10": 49.5, "r²SCAN": 58.9, "PBEsol": 52.7, "LDA": 40.1, "HSE06": 56.1}], "agreement": {"margin": 0.4, "all methods": {"on_each_member's_sign": {"agree": 6, "disagree": 0}, "on_each_pair's_order": {"agree": 10, "disagree": 3, "too_close_to_tell": 2}}, "r²SCAN against r²SCAN+rVV10": {"on_each_member's_sign": {"agree": 6, "disagree": 0}, "on_each_pair's_order": {"agree": 12, "disagree": 1, "too_close_to_tell": 2}, "mean_difference": 8.23, "mean_absolute_difference_as_percent_of_the_mean_size": 16.9, "mean_absolute_difference_in_changes_between_members_as_percent_of_their_mean_size": 80.0}, "PBEsol against r²SCAN+rVV10": {"on_each_member's_sign": {"agree": 6, "disagree": 0}, "on_each_pair's_order": {"agree": 13, "disagree": 0, "too_close_to_tell": 2}, "mean_difference": 3.23, "mean_absolute_difference_as_percent_of_the_mean_size": 6.6, "mean_absolute_difference_in_changes_between_members_as_percent_of_their_mean_size": 19.0}, "LDA against r²SCAN+rVV10": {"on_each_member's_sign": {"agree": 6, "disagree": 0}, "on_each_pair's_order": {"agree": 13, "disagree": 1, "too_close_to_tell": 1}, "mean_difference": -9.15, "mean_absolute_difference_as_percent_of_the_mean_size": 18.8, "mean_absolute_difference_in_changes_between_members_as_percent_of_their_mean_size": 41.0}, "HSE06 against r²SCAN+rVV10": {"on_each_member's_sign": {"agree": 6, "disagree": 0}, "on_each_pair's_order": {"agree": 11, "disagree": 3, "too_close_to_tell": 1}, "mean_difference": 4.63, "mean_absolute_difference_as_percent_of_the_mean_size": 9.5, "mean_absolute_difference_in_changes_between_members_as_percent_of_their_mean_size": 107.1}}}, {"quantity": "the monoclinic phase's mean static permittivity", "methods_and_checks": ["DFT, for one domain at 0 K, from structures that the learned potential PET-MAD proposed. Each functional has its own relaxations. Against measurements, the static permittivity of stress-free cells in r²SCAN+rVV10 had errors of −31 to +145% (8 values) in HfO2 and its alloys and −11 to +27% (6 values) in ZrO2 and its alloys."], "members": [{"member": "Al", "r²SCAN+rVV10": 19.4, "r²SCAN": 19.8, "PBEsol": 20.3, "LDA": 19.2, "HSE06": 19.0}, {"member": "Ga", "r²SCAN+rVV10": 19.4, "r²SCAN": 19.8, "PBEsol": 20.3, "LDA": 19.2, "HSE06": 19.0}, {"member": "Sc", "r²SCAN+rVV10": 19.5, "r²SCAN": 19.8, "PBEsol": 20.3, "LDA": 19.2, "HSE06": 19.0}, {"member": "Y", "r²SCAN+rVV10": 19.5, "r²SCAN": 19.9, "PBEsol": 20.4, "LDA": 19.2, "HSE06": 19.1}, {"member": "La", "r²SCAN+rVV10": 20.0, "r²SCAN": 20.4, "PBEsol": 20.9, "LDA": 19.7, "HSE06": 19.6}, {"member": "Gd", "r²SCAN+rVV10": 19.7, "r²SCAN": 20.0, "PBEsol": 20.5, "LDA": 19.3, "HSE06": 19.2}], "agreement": {"margin": 0.2, "all methods": {"on_each_member's_sign": {"agree": 6, "disagree": 0}, "on_each_pair's_order": {"agree": 5, "disagree": 0, "too_close_to_tell": 10}}, "r²SCAN against r²SCAN+rVV10": {"on_each_member's_sign": {"agree": 6, "disagree": 0}, "on_each_pair's_order": {"agree": 5, "disagree": 0, "too_close_to_tell": 10}, "mean_difference": 0.367, "mean_absolute_difference_as_percent_of_the_mean_size": 1.9, "mean_absolute_difference_in_changes_between_members_as_percent_of_their_mean_size": 20.5}, "PBEsol against r²SCAN+rVV10": {"on_each_member's_sign": {"agree": 6, "disagree": 0}, "on_each_pair's_order": {"agree": 5, "disagree": 0, "too_close_to_tell": 10}, "mean_difference": 0.867, "mean_absolute_difference_as_percent_of_the_mean_size": 4.4, "mean_absolute_difference_in_changes_between_members_as_percent_of_their_mean_size": 20.5}, "LDA against r²SCAN+rVV10": {"on_each_member's_sign": {"agree": 6, "disagree": 0}, "on_each_pair's_order": {"agree": 5, "disagree": 0, "too_close_to_tell": 10}, "mean_difference": -0.283, "mean_absolute_difference_as_percent_of_the_mean_size": 1.4, "mean_absolute_difference_in_changes_between_members_as_percent_of_their_mean_size": 33.3}, "HSE06 against r²SCAN+rVV10": {"on_each_member's_sign": {"agree": 6, "disagree": 0}, "on_each_pair's_order": {"agree": 5, "disagree": 0, "too_close_to_tell": 10}, "mean_difference": -0.433, "mean_absolute_difference_as_percent_of_the_mean_size": 2.2, "mean_absolute_difference_in_changes_between_members_as_percent_of_their_mean_size": 20.5}}}]}